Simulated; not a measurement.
{"formula": "Ba3CaU2S9", "space_group": "P-3m1", "property": "relaxed structure and formation energy", "method": {"name": "r²SCAN+rVV10", "program": "dft", "known_error": "On compounds of Pa to Cm in our tests, with or without rVV10, it missed over 50 measured formation enthalpies by 0.07 to 0.08 eV per atom and 147 volumes by 2.2% on average. Its competing phases and elements may have used any of our builds. Put on one zero, their energies agreed within 0.13 meV per atom in nine of ten, but about one magnetic run in fifty ended in another state."}, "notes": ["A learned potential took the relaxation's first steps, and DFT finished it. No distortion of lower symmetry was looked for, except any that an order of spins or orbitals brings, so the crystal may be unstable against one.", "The values with spin–orbit coupling rest on a further run, with no atom moved and the spins started along c. All the others leave it out. With Pa to Cm we haven't tested the coupling's effect on the formation energy against measurement, and it can differ much between functionals and between programs.", "The hull is built from a list of measured and predicted phases of these elements, in the same method. Most of those were relaxed by a learned potential and then loosely by DFT, which in a few left the potential's cell as it was.", "In our tests the cohesive energies of Th to Cm missed by up to 1 eV per atom.", "A label such as Ba1 counts that element's sites, in the structure's order.", "The formation energy is relative to bcc Ba, fcc Ca, α-U and orthorhombic S₈.", "Our list of phases has no other structure of this formula, so none was compared.", "A partly filled 5f shell has several states in r²SCAN, and a calculation can end in one that is up to 0.1 eV per atom above the lowest, with another gap and another ranking of the magnetic orders.", "The moments on uranium are the spins alone, without the orbital moment, which opposes the spin and is usually as large or larger. The real moments on uranium, and their order, may be quite different, or they may vanish.", "Uranium has no stable isotope, so this crystal is radioactive.", "With spin–orbit coupling a gap in r²SCAN+rVV10 is usually too narrow, so it needn't be nearer the real one than the gap without.", "r²SCAN+rVV10 can choose the wrong magnetic order, or give one to a crystal that really has none."], "structure": {"cell": {"a": 7.33, "c": 9.02}, "sites": [["Ba", "1a", 0, 0, 0], ["Ba", "2d", "1/3", "2/3", 0.3526], ["Ca", "1b", 0, 0, 0.5], ["U", "2d", "1/3", "2/3", 0.8305], ["S", "3e", 0.5, 0, 0], ["S", "6i", 0.1696, 0.8304, 0.6725]], "relaxed_in": "r²SCAN+rVV10", "before_relaxation": {"source": "a calculated one from the Alexandria database", "space_group": "P-3m1", "cell": {"a": 7.39, "c": 9.089}, "sites": [["Ba", "1a", 0, 0, 0], ["Ba", "2d", "1/3", "2/3", 0.357], ["Ca", "1b", 0, 0, 0.5], ["U", "2d", "1/3", "2/3", 0.8314], ["S", "3e", 0.5, 0, 0], ["S", "6i", 0.1707, 0.8293, 0.6724]]}}, "values": {"formation_energy_eV_per_atom": -2.051, "energy_above_hull_meV_per_atom": 40, "cohesive_energy_eV_per_atom": 5.29, "band_gap_eV": 1.31, "gap_is_direct": true, "least_direct_gap_eV": 1.31, "density_g_per_cm3": 4.81, "volume_Å3_per_atom": 27.99, "magnetic_order": "antiferromagnetic", "kind_of_order_is_decided_in_this_method": true, "net_moment_μB_per_formula_unit": 0.0, "formation_energy_with_spin_orbit_eV_per_atom": -2.065, "band_gap_with_spin_orbit_eV": 1.09, "dimensions_of_bonding": 3, "is_polar": false, "nearest_neighbours_Å": {"U–S": 2.52, "Ca–S": 2.66, "Ba–S": 3.56}, "neighbours": {"Ba1": "12 S (6 at 3.66 and 6 at 3.67 Å) [BaS₁₂ cuboctahedron]", "Ba2": "12 S (3 at 3.56, 6 at 3.67 and 3 at 3.82 Å) [BaS₁₂ cuboctahedron]", "Ca": "6 S at 2.66 Å [CaS₆ octahedron]", "U": "6 S (3 at 2.52 and 3 at 2.61 Å) [US₆ octahedron]", "S1": "2 U at 2.61 Å (180° apart) and 4 Ba (2 at 3.67 and 2 at 3.82 Å)", "S2": "1 U at 2.52 Å, 1 Ca at 2.66 Å and 4 Ba (1 at 3.56, 1 at 3.66 and 2 at 3.67 Å)"}, "lowest_mixture_of_other_formulas": [{"formula": "Ba2CaUS6", "space_group": "P2_1/c", "share_of_atoms": 0.667, "formation_energy_eV_per_atom": -2.075, "structure_is_from": "Alexandria"}, {"formula": "BaU2S5", "space_group": "P2_1/c", "share_of_atoms": 0.178, "formation_energy_eV_per_atom": -2.038, "structure_is_from": "the Materials Project"}, {"formula": "Ba2US4", "space_group": "Pbam", "share_of_atoms": 0.156, "formation_energy_eV_per_atom": -2.22, "structure_is_from": "Alexandria"}], "energy_above_that_mixture_meV_per_atom": 40}, "notes_on_the_results": {"notes": ["Through its 12 S, Ba1 shares faces with 6 Ba, 2 Ca and 6 U, and corners with 12 Ba. Through its 12 S, Ba2 shares faces with 6 Ba, 3 Ca and 5 U, and corners with 12 Ba. Through its 6 S, Ca shares faces with 8 Ba, and corners with 6 U. Through its 6 S, U shares faces with 8 Ba, and corners with 3 Ca and 3 U (U–S–U 180°).", "The band gap is direct, at Γ. The valence bands are as high at K, to within 0.01 eV. r²SCAN puts the filled 5f levels of uranium too high and the empty ones too low, so the real gap may be much wider than r²SCAN's."]}, "run_times": {"relaxation_and_ground_state": ["The learned potential PET-OMat, first guess at the structure, which DFT may not use (15 atoms): 8 s on 4 vCPUs (Intel Xeon).", "r²SCAN+rVV10 single point, 4 runs (15 atoms): from 29 s (36 k-points, light settings) to 89 s (36 k-points, spin-polarised) on 4 vCPUs (Intel Xeon), summing to 4.3 min.", "r²SCAN+rVV10 single point, 2 runs (15 atoms, spin-polarised): 32 s (100 k-points) and 42 s (144 k-points) on 16 vCPUs (Intel Xeon).", "r²SCAN+rVV10 relaxation (15 atoms, 4×4×4 k-mesh, spin-polarised, 7 steps): 60 s on 16 vCPUs (AMD EPYC).", "r²SCAN+rVV10 single point (15 atoms, 36 k-points, spin-polarised, light settings): 29 s on 4 vCPUs (Intel Xeon).", "r²SCAN+rVV10 single point, 7 runs (spin-polarised): from 16 s (30 atoms, 24 k-points, light settings) to 26 s (15 atoms, 100 k-points) on 16 vCPUs (Intel Xeon), summing to 2.3 min.", "r²SCAN+rVV10 single point with band energies, 3 runs (15 atoms, spin-polarised): from 19 s (18 k-points, bands at 9 k-points) to 42 s (100 k-points, bands at 25 k-points) on 16 vCPUs (Intel Xeon), summing to 84 s.", "r²SCAN+rVV10+SOC single point with band energies, 2 runs (15 atoms, 18 k-points): 30 s (with a search for the band edges over many further k-points) and 36 s (bands at 9 k-points) on 16 vCPUs (Intel Xeon).", "Together these used 2.2 vCPU-hours."]}}